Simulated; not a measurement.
{"formula": "HfCoZn3", "space_group": "P2_1/m", "property": "orbital make-up of the electronic states", "method": {"name": "r²SCAN, with Löwdin's projections of the states", "program": "our DFT code", "known_error": "In our tests on 61 crystals, our DFT code and VASP agreed within 0.05 eV on a centre and 1 point on a share nine times in ten, but another choice of orbitals often changes a share by 10 to 60% of itself, and typically moves a centre by 0.1 eV, or by 0.3 for an early metal's d and 0.7 for a metal's p."}, "notes": ["Our DFT code projects the states on free atoms' orbitals, made orthogonal by Löwdin's method, and our own script averages over energy, so counts and shares are approximate.", "A shell's centre is the mean energy of the middle 80% of its filled states, over all its element's atoms, and its marks are the means around their 10% and 90% points. Its count includes its share of the bonds, so a formally empty shell has one too.", "In our tests against measurement (in arXiv:1505.05245 and arXiv:2007.11150), r²SCAN put the d states of Zn and Cd 1.6 to 3.2 eV too high.", "Energies are from the Fermi level, and states are counted down to −12 eV, or −17 for Hf 5d and Zn 3d. A shell may have gaps between its marks, so its centre is a mean and needn't be a level. Weight in a distant band can pull a mark far out, and the centre too.", "Densities of states are of both spins, and are converged to about 5%, except beside narrow peaks and in dips. Those at the Fermi level are averaged over about 0.1 eV, so beside a steep edge they take in its tail.", "These states are calculated without spin–orbit coupling, which would split Hf 5d.", "The remaining notes are on the crystal's structure and ground state.", "r²SCAN puts the magnetic metals Cr, Fe and Co too low in energy beside many of their compounds, so one that has been made can seem unstable, most of all where that element is among its competing phases."], "caution": "Some of these results are doubtful; see the notes after them.", "values": {"filled_shells": {"Hf 5d": {"electrons_per_atom": 3.5, "centre_eV": -2.49, "lower_mark_eV": -5.9, "upper_mark_eV": -0.5}, "Co 3d": {"electrons_per_atom": 8.1, "centre_eV": -1.67, "lower_mark_eV": -3.1, "upper_mark_eV": -0.7}, "Zn 3d": {"electrons_per_atom": 10.0, "centre_eV": -7.6, "lower_mark_eV": -8.2, "upper_mark_eV": -7.1}}, "states_at_the_fermi_level_per_eV_per_atom": 0.35, "mean_states_per_eV_per_atom_in_ranges_from_the_fermi_level": {"−1.5 to 0 eV": 0.8, "−0.3 to 0 eV": 0.47, "0 to 0.3 eV": 0.38, "0 to 1.5 eV": 0.42}, "shares_at_the_fermi_level_percent": {"Co 3d": 29, "Hf 5d": 28, "Zn 3d": 1, "the rest": 43}, "states_at_the_fermi_level_per_eV_per_atom_of_its_element": {"Hf 5d": 0.49, "Co 3d": 0.51, "Zn 3d": 0.007}}, "structure": {"cell": {"a": 4.76, "b": 4.975, "c": 6.614, "beta": 109.67}, "sites": [["Hf", "2e", 0.0976, 0.25, 0.3896], ["Co", "2e", 0.6709, 0.25, 0.5314], ["Zn", "2e", 0.0418, 0.25, 0.8964], ["Zn", "4f", 0.4883, 0.5017, 0.1916]], "relaxed_in": "r²SCAN", "starting_structure": "a calculated one from the Alexandria database"}, "ground_state": {"method": "r²SCAN", "program": "our DFT code", "energy_above_hull_meV_per_atom": 40, "magnetic_order": "none"}, "notes_on_the_results": {"notes": ["Within 1.5 eV of the Fermi level the density of states, per eV and atom and averaged over about 0.1 eV, is highest (1.18) at the lower end of that range. Within 1.5 eV of the Fermi level it is lowest (0.32) at +0.50 eV.", "The rest of the states lies in shells that aren't named, such as most elements' outer s, or in no orbital, as between the atoms. At the Fermi level it is so large that the named shells are a poor description. Most metals' empty p shells aren't projected on, so their neighbours' counts and shares take in part of that weight."]}, "run_times": {"this_property": ["Our DFT code, r²SCAN single point with density of states (10 atoms, 336 k-points, 2,145-point k-mesh for the density of states): 53 s on 16 vCPUs (AMD EPYC)."]}}